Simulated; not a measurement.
{"formula": "Na2In2SiS6", "space_group": "Cc", "property": "the gap in a hybrid made for molecules, with unscreened exchange at long range", "method": {"name": "a long-range corrected hybrid, starting from the crystal as relaxed in r²SCAN", "program": "dft", "settings": {"hybrid": "CAM-B3LYP"}, "run_in": "CAM-B3LYP", "as_run": ["The DFT code calculated the crystal as relaxed in r²SCAN, with no atom moved, in CAM-B3LYP, which has 19% exact exchange at short range and 65% at long range, with parameters fitted to molecules."], "in_general": "CAM-B3LYP (Yanai et al., 2004) and LC-ωPBE (Vydrov and Scuseria, 2006) lack a crystal's screening. Spin–orbit coupling and zero-point motion are left out. Allowing for those, in our tests CAM-B3LYP's gaps were 1 to 3 eV too wide in semiconductors and main-group oxides, and LC-ωPBE's 4 to 5, reaching 5 and 7 with partly filled d shells. CAM-B3LYP was within about 1 eV in alkali halides and alkaline-earth fluorides. The DFT code gives the levels and the moments. Our own scripts find the band edges, taking levels between the k-mesh's points from a like hybrid of shorter range."}, "notes": ["The DFT code calculated the crystal as relaxed in r²SCAN, with no atom moved, in CAM-B3LYP, which has 19% exact exchange at short range and 65% at long range, with parameters fitted to molecules."], "values": {"band_gap_by_CAM-B3LYP_in_eV": 6.2}, "structure": {"cell": {"a": 12.023, "b": 7.901, "c": 12.318, "beta": 108.26}, "sites": [["Na", "4a", 0, 0.0718, 0], ["Na", "4a", 0.2199, 0.2915, 0.6811], ["In", "4a", 0.0433, 0.4116, 0.3175], ["In", "4a", 0.3606, 0.0524, 0.0157], ["Si", "4a", 0.2978, 0.2176, 0.2592], ["S", "4a", 0.0235, 0.279, 0.4901], ["S", "4a", 0.2235, 0.0071, 0.3188], ["S", "4a", 0.2243, 0.2354, 0.079], ["S", "4a", 0.256, 0.4432, 0.3359], ["S", "4a", 0.421, 0.2045, 0.6333], ["S", "4a", 0.4841, 0.2181, 0.3083]], "relaxed_in": "r²SCAN", "starting_structure": "a measured one from the Crystallography Open Database"}, "notes_on_the_results": {"notes": ["Band gap (CAM-B3LYP): 6.20 eV, direct, at Γ. r²SCAN's own gap is 2.85 eV, and direct."]}, "run_times": {"this_calculation": ["CAM-B3LYP single point (22 atoms, 24 k-points): 3.5 min on 32 vCPUs (Intel Xeon).", "The DFT code, double-range-separated hybrid single point with band energies (22 atoms, 24 k-points, bands at 2 k-points): 2.0 min on 32 vCPUs (AMD EPYC).", "Together these used 2.9 vCPU-hours."]}}